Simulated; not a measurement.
{"formula": "Ba2InSn8", "space_group": "P-1", "property": "Mössbauer parameters", "of": {"nucleus": "119Sn"}, "method": {"name": "r²SCAN", "program": "dft", "known_error": "In our tests its isomer shifts missed 27 measured ones by 0.12 mm/s on average, and its splittings were typically a quarter off, and too large for tin(II)."}, "notes": ["The parameters are for atoms at rest. Velocities are for the γ ray of 23.87 keV. The splitting has the sign of eQVzz, for the excited level's tabulated quadrupole moment Q of −132 mb (Stone, IAEA, INDC(NDS)-0833, 2021). A site's number counts its element's sites in the structure's order.", "The isomer shift is against CaSnO₃ or SnO₂, from the density at the nucleus by a straight line that is fitted to the measured shifts of 27 sites. How well it ranks similar crystals hasn't been tested.", "Spin–orbit coupling is left out, which can move the gradients at and beside In and Sn. In our tests it moved some heavy elements' by next to nothing, and Bi's in Bi₂Se₃ by over half.", "The remaining notes are on the crystal's structure and ground state.", "r²SCAN puts grey tin, the reference for Sn, about 0.1 eV per atom too far below white tin, the metal (against the real difference in Mehl et al., arXiv:2010.07168). So a metal's formation energy can be about 0.1 eV too high for each Sn atom, as our fit to measured intermetallics also finds, with a wide scatter. That changes its energy above the hull only where elemental Sn is a competing phase."], "caution": "The crystal's structure or ground state is in some doubt; see the notes after the results.", "structure": {"cell": {"a": 6.767, "b": 7.006, "c": 9.209, "alpha": 73.05, "beta": 87.05, "gamma": 57.83}, "sites": [["Ba", "2i", 0.2413, 0.1961, 0.6532], ["In", "1a", 0, 0, 0], ["Sn", "2i", 0.0579, 0.1745, 0.2644], ["Sn", "2i", 0.3194, 0.717, 0.5343], ["Sn", "2i", 0.3055, 0.4424, 0.2111], ["Sn", "2i", 0.4852, 0.2325, 0.9661]], "relaxed_in": "r²SCAN", "starting_structure": "a calculated one from the Alexandria database"}, "values": {"sites": {"Sn1": {"isomer_shift_mm_per_s": 2.57, "quadrupole_splitting_mm_per_s": 0.94, "Vzz_1e21_V_per_m2": -10.6, "asymmetry": 0.68, "Vzz_axis": "at 85° to its shortest bond (to Sn)"}, "Sn2": {"isomer_shift_mm_per_s": 2.2, "quadrupole_splitting_mm_per_s": 0.82, "Vzz_1e21_V_per_m2": -9.85, "asymmetry": 0.25, "Vzz_axis": "at 78° to its shortest bond (to Sn)"}, "Sn3": {"isomer_shift_mm_per_s": 2.39, "quadrupole_splitting_mm_per_s": 1.22, "Vzz_1e21_V_per_m2": -14.2, "asymmetry": 0.45, "Vzz_axis": "at 40° to its shortest bond (to Sn)"}, "Sn4": {"isomer_shift_mm_per_s": 2.47, "quadrupole_splitting_mm_per_s": 1.26, "Vzz_1e21_V_per_m2": -13.9, "asymmetry": 0.76, "Vzz_axis": "at 51° to its shortest bond (to Sn)"}}, "mean_isomer_shift_mm_per_s": 2.41}, "ground_state": {"method": "r²SCAN", "program": "dft", "energy_above_hull_meV_per_atom": 97, "magnetic_order": "none"}, "notes_on_the_results": {"notes": ["By Löwdin's projections, Sn1's valence shell holds 1.55 s and 2.43 p electrons, of which the p orbital along the axis of Vzz holds 0.90 electrons, and the two across it 0.76 each on average; Sn3's valence shell holds 1.48 s and 2.55 p electrons, of which the p orbital along the axis of Vzz holds 0.96 electrons, and the two across it 0.80 each on average; Sn4's valence shell holds 1.51 s and 2.50 p electrons, of which the p orbital along the axis of Vzz holds 0.96 electrons, and the two across it 0.77 each on average. These counts move charge from anions to cations, so they compare only between sites with like neighbours, and to about 0.03 electron. In our tests an imbalance of under 0.2 electron followed the gradient poorly. In a few test crystals an s electron was worth about +3.6 mm/s of shift, and a p electron −0.4.", "The remaining notes are on the crystal's structure and ground state.", "The crystal's relaxation moved far from the starting structure."]}, "run_times": {"this_property": ["r²SCAN single point with electric field gradients, 2 runs (11 atoms): 24 s (280 k-points) and 44 s (540 k-points) on 16 vCPUs (AMD EPYC).", "r²SCAN single point (11 atoms, 280 k-points): 45 s on 16 vCPUs (AMD EPYC).", "Together these used 30 vCPU-minutes."]}}